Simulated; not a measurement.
{"material": "VNi₃ on diamond(001)", "family": "contacts to diamond", "design": {"semiconductor": "diamond", "face": "(001)", "contact": "VNi3", "termination": null}, "name": "VNi₃ on diamond(001)", "semiconductor": "diamond", "semiconductor_face": "(001)", "contact": "VNi3", "contact_structure": "relaxed from COD 1537762", "contact_space_group": "I4/mmm", "spin": "none, so any magnetic order is left out", "terminating_element": null, "segregated_element": null, "method": "Periodic cells of alternating semiconductor and contact, each with two interfaces and its own orientation of the contact, which takes the strain. The learned potential PET-MAD chose each cell's endings and arrangement. Our DFT code then relaxed all but the semiconductor's middle in r²SCAN (PAW, 480 eV). A barrier joins r²SCAN's Fermi level to the bulk's HSE06 band edges through the electrostatic potential in that middle, with spin–orbit coupling in the valence edge. It and the interface energy are means of the cell's two interfaces. The interface energy is against the bulk semiconductor and the strained contact, whose strain energy is the learned potential's, at the chemical potentials given, which are in the middle of any range that is left free, and against the pure element for any added atoms. That with no reservoir has each cell at the potentials that favour it least, of those that the two crystals allow. A relaxation has settled once its forces are under 0.12 eV/Å and the next step promises under 0.03 eV, or once they are under 0.35 eV/Å and two steps have gained under 0.03 eV.", "check_against_measurements": {"summary": "This method failed its comparison with measurements on such contacts. Against published hole barriers of 38 contacts on bare or terminated diamond, it was 0.62 eV off (root mean square), and 0.31 eV too high on average. The difference between two contacts or terminations was 0.66 eV off, which ties with the 0.67 eV of predicting none. Compounds and interface energies are unchecked. That comparison came before terminated faces were made to keep their order, and a rerun of most of those cases was no better. The calculated gap is 5.30 eV, against a measured 5.47 (as quoted by Baumann and Nemanich, Journal of Applied Physics 83, 2072, 1998). So these values are this method's, and aren't known to be a real contact's.", "properties": {}}, "notes": ["with one cell, the barrier is that of the arrangement found, and another search could give a different one", "every interface is clean and at 0 K; the search lets the outer 3 to 4 Å of each crystal mix, which for a reactive metal can take up most or all of the contact, as that may be only 11 Å thick", "the search is short and can miss the lowest arrangement, and the barriers have no image lowering or band bending", "the k-mesh is shifted to leave out the zone's centre, so states at a band's very edge aren't sampled; a negative barrier means that the Fermi level lies in the band, and its size is rough", "VASP supplied the band edges' small steps from the k-mesh to the true extrema, and the spin–orbit shift"], "electron_barrier_eV": 4.34, "hole_barrier_eV": 0.96, "hse06_band_gap_eV": 5.3, "interface_energy_J_per_m2": 3.06, "interface_energy_with_no_reservoir_J_per_m2": 3.25, "values_are": "means over the cells", "cells_without_a_result": 0, "barrier_standard_error_eV": 0.14, "barrier_standard_error_is": "from the 0.14 eV by which such a contact's cells usually scatter", "chemical_potentials_against_the_elements_eV": {"C": 0.0, "V": -0.45, "Ni": -0.15}, "cells": [{"contact_face": "(001)", "contact_strains_percent": [2.0, 2.0], "area_angstrom2": 25.4, "formula": "C76Ni26V10", "electron_barrier_eV": 4.34, "hole_barrier_eV": 0.96, "interface_energy_J_per_m2": 3.06, "k_mesh": [6, 6, 1], "largest_force_eV_per_angstrom": 0.294, "relaxation_settled": true, "thickest_mixed_layer_angstrom": 0.0, "contact_atoms": 36, "contact_atoms_over_3.6_angstrom_from_the_semiconductors": 20, "structure_from_the_learned_potential": {"lattice_angstrom": [[5.035, 0.0, 0.0], [0.0, 5.035, 0.0], [2.508, 0.008, 33.131]], "species": ["Ni", "Ni", "Ni", "Ni", "V", "V", "Ni", "Ni", "C", "C", "C", "C", "C", "C", "C", "C", "C", "C", "C", "C", "C", "C", "C", "C", "C", "C", "C", "C", "C", "C", "C", "C", "C", "C", "C", "C", "C", "C", "C", "C", "C", "C", "C", "C", "C", "C", "C", "C", "C", "C", "C", "C", "C", "C", "C", "C", "C", "C", "C", "C", "C", "C", "C", "C", "C", "C", "C", "C", "C", "C", "C", "C", "C", "C", "C", "C", "C", "C", "C", "C", "C", "C", "C", "C", "Ni", "Ni", "V", "V", "Ni", "Ni", "Ni", "Ni", "V", "V", "Ni", "Ni", "Ni", "Ni", "Ni", "Ni", "V", "V", "Ni", "Ni", "Ni", "Ni", "Ni", "Ni", "V", "V", "Ni", "Ni"], "cartesian_positions_angstrom": [[0.007, 2.511, -11.313], [2.524, 5.029, -11.313], [0.006, 5.027, -11.312], [2.524, 2.509, -11.312], [3.785, 1.252, -9.594], [1.268, 3.769, -9.595], [1.26, 1.251, -9.523], [3.778, 3.77, -9.522], [3.777, 2.495, -7.994], [1.263, 5.01, -7.995], [1.26, 2.526, -7.997], [3.777, 0.012, -7.993], [2.519, 5.037, -7.129], [0.002, 2.514, -7.139], [2.517, 2.513, -7.137], [0.004, 5.033, -7.135], [2.52, 1.261, -6.226], [0.005, 3.77, -6.226], [5.031, 1.258, -6.229], [2.514, 3.768, -6.227], [1.261, 1.262, -5.342], [3.773, 3.774, -5.343], [3.777, 1.263, -5.335], [1.259, 3.77, -5.333], [3.773, 2.519, -4.45], [1.262, 2.514, -4.446], [1.263, 0.003, -4.448], [3.773, 5.033, -4.449], [2.518, 2.518, -3.561], [2.518, 0.0, -3.561], [0.0, 2.518, -3.561], [0.0, 0.0, -3.561], [2.518, 3.777, -2.67], [2.518, 1.259, -2.67], [0.0, 3.777, -2.67], [0.0, 1.259, -2.67], [3.777, 1.259, -1.78], [3.777, 3.777, -1.78], [1.259, 1.259, -1.78], [1.259, 3.777, -1.78], [3.777, 2.518, -0.89], [3.777, 5.036, -0.89], [1.259, 2.518, -0.89], [1.259, 5.036, -0.89], [0.0, 0.0, 0.0], [0.0, 2.518, 0.0], [2.518, 0.0, 0.0], [2.518, 2.518, 0.0], [0.0, 1.259, 0.89], [0.0, 3.777, 0.89], [2.518, 1.259, 0.89], [2.518, 3.777, 0.89], [1.259, 3.777, 1.78], [1.259, 1.259, 1.78], [3.777, 3.777, 1.78], [3.777, 1.259, 1.78], [1.259, 0.0, 2.67], [1.259, 2.518, 2.67], [3.777, 0.0, 2.67], [3.777, 2.518, 2.67], [2.518, 2.518, 3.561], [2.518, 0.0, 3.561], [5.036, 2.518, 3.561], [5.036, 0.0, 3.561], [2.516, 1.26, 4.456], [5.03, 1.255, 4.455], [-0.001, 3.776, 4.448], [2.515, 3.781, 4.452], [3.775, 3.776, 5.34], [1.256, 3.78, 5.34], [1.254, 1.258, 5.339], [3.774, 1.26, 5.342], [1.25, 2.518, 6.222], [3.774, 2.517, 6.227], [1.256, 5.037, 6.227], [3.771, 5.038, 6.224], [-0.004, 2.52, 7.142], [2.515, 0.0, 7.141], [5.028, 5.034, 7.138], [2.511, 2.521, 7.137], [5.018, 3.778, 7.998], [2.529, 3.776, 7.998], [0.012, 1.258, 7.995], [2.501, 1.261, 7.995], [1.256, 3.781, 9.524], [3.773, 1.263, 9.522], [3.774, 3.778, 9.597], [1.257, 1.26, 9.596], [5.032, 2.522, 11.315], [2.514, 0.005, 11.315], [2.516, 2.521, 11.315], [5.034, 0.004, 11.315], [1.256, 3.781, 13.075], [3.773, 1.263, 13.075], [1.256, 1.264, 13.065], [3.774, 3.781, 13.064], [2.515, 2.52, 14.817], [5.032, 0.002, 14.817], [5.033, 2.52, 14.818], [2.515, 0.003, 14.818], [1.255, 1.262, 16.567], [3.773, 3.78, 16.567], [1.257, 3.78, 16.567], [3.774, 1.262, 16.567], [2.514, 0.002, 18.316], [5.032, 2.52, 18.316], [5.032, 0.002, 18.317], [2.515, 2.52, 18.317], [1.255, 3.779, 20.058], [3.773, 1.261, 20.058], [1.257, 1.262, 20.069], [3.775, 3.779, 20.07]]}, "structure_relaxed_in_r2scan": {"lattice_angstrom": [[5.035, 0.0, 0.0], [0.0, 5.035, 0.0], [2.523, 0.011, 33.109]], "species": ["Ni", "Ni", "Ni", "Ni", "V", "V", "Ni", "Ni", "C", "C", "C", "C", "C", "C", "C", "C", "C", "C", "C", "C", "C", "C", "C", "C", "C", "C", "C", "C", "C", "C", "C", "C", "C", "C", "C", "C", "C", "C", "C", "C", "C", "C", "C", "C", "C", "C", "C", "C", "C", "C", "C", "C", "C", "C", "C", "C", "C", "C", "C", "C", "C", "C", "C", "C", "C", "C", "C", "C", "C", "C", "C", "C", "C", "C", "C", "C", "C", "C", "C", "C", "C", "C", "C", "C", "Ni", "Ni", "V", "V", "Ni", "Ni", "Ni", "Ni", "V", "V", "Ni", "Ni", "Ni", "Ni", "Ni", "Ni", "V", "V", "Ni", "Ni", "Ni", "Ni", "Ni", "Ni", "V", "V", "Ni", "Ni"], "cartesian_positions_angstrom": [[-0.006, 2.507, -11.332], [2.512, 5.025, -11.332], [-0.006, 5.025, -11.332], [2.512, 2.507, -11.332], [3.771, 1.248, -9.622], [1.253, 3.766, -9.622], [1.253, 1.248, -9.495], [3.771, 3.766, -9.496], [3.772, 2.47, -7.99], [1.253, 4.988, -7.991], [1.251, 2.543, -7.99], [3.77, 0.025, -7.992], [2.513, 5.025, -7.143], [-0.006, 2.516, -7.138], [2.512, 2.511, -7.142], [-0.007, 5.026, -7.146], [2.512, 1.25, -6.228], [-0.005, 3.774, -6.221], [5.035, 1.251, -6.233], [2.52, 3.767, -6.225], [1.255, 1.258, -5.343], [3.773, 3.772, -5.338], [3.776, 1.254, -5.347], [1.258, 3.774, -5.342], [3.777, 2.508, -4.451], [1.257, 2.517, -4.45], [1.258, -0.003, -4.451], [3.779, 5.034, -4.449], [2.518, 2.518, -3.561], [2.518, 0.0, -3.561], [0.0, 2.518, -3.561], [0.0, 0.0, -3.561], [2.518, 3.777, -2.67], [2.518, 1.259, -2.67], [0.0, 3.777, -2.67], [0.0, 1.259, -2.67], [3.777, 1.259, -1.78], [3.777, 3.777, -1.78], [1.259, 1.259, -1.78], [1.259, 3.777, -1.78], [3.777, 2.518, -0.89], [3.777, 5.036, -0.89], [1.259, 2.518, -0.89], [1.259, 5.036, -0.89], [0.0, 0.0, 0.0], [0.0, 2.518, 0.0], [2.518, 0.0, 0.0], [2.518, 2.518, 0.0], [0.0, 1.259, 0.89], [0.0, 3.777, 0.89], [2.518, 1.259, 0.89], [2.518, 3.777, 0.89], [1.259, 3.777, 1.78], [1.259, 1.259, 1.78], [3.777, 3.777, 1.78], [3.777, 1.259, 1.78], [1.259, 0.0, 2.67], [1.259, 2.518, 2.67], [3.777, 0.0, 2.67], [3.777, 2.518, 2.67], [2.518, 2.518, 3.561], [2.518, 0.0, 3.561], [5.036, 2.518, 3.561], [5.036, 0.0, 3.561], [2.517, 1.259, 4.449], [5.034, 1.26, 4.451], [-0.004, 3.776, 4.449], [2.521, 3.776, 4.448], [3.776, 3.774, 5.348], [1.26, 3.776, 5.337], [1.259, 1.257, 5.341], [3.774, 1.26, 5.349], [1.26, 2.519, 6.223], [3.78, 2.517, 6.237], [1.257, 5.031, 6.226], [3.775, 5.034, 6.233], [0.006, 2.517, 7.146], [2.514, 0.002, 7.145], [5.036, 5.037, 7.145], [2.515, 2.518, 7.145], [4.998, 3.777, 7.992], [2.555, 3.778, 7.991], [0.036, 1.259, 7.994], [2.482, 1.26, 7.994], [1.259, 3.777, 9.496], [3.777, 1.259, 9.497], [3.777, 3.777, 9.623], [1.259, 1.26, 9.624], [5.035, 2.519, 11.334], [2.518, 0.001, 11.334], [2.518, 2.519, 11.334], [5.036, 0.001, 11.334], [1.259, 3.777, 13.074], [3.776, 1.26, 13.074], [1.259, 1.26, 13.074], [3.776, 3.777, 13.074], [2.518, 2.519, 14.814], [5.035, 0.001, 14.814], [5.035, 2.518, 14.814], [2.518, 0.001, 14.814], [1.259, 1.26, 16.555], [3.776, 3.777, 16.555], [1.259, 3.777, 16.555], [3.776, 1.26, 16.555], [2.518, 0.001, 18.296], [5.035, 2.519, 18.296], [5.035, 0.001, 18.296], [2.518, 2.519, 18.296], [1.259, 3.777, 20.037], [3.776, 1.26, 20.037], [1.259, 1.26, 20.037], [3.776, 3.777, 20.037]]}}], "notes_on_the_results": {"notes": ["the search could add or remove atoms at the chemical potentials given, as if from a reservoir, and the interface energy includes what that gained; had the two crystals been their only source, with pure elements left over, the same cells would give 3.25 J/m², or less if those elements reacted in turn"]}, "run_times": ["structure search with the learned potential PET-MAD, 2 runs (112 to 162 atoms): 791 to 926 s each on 16 vCPUs (AMD EPYC).", "r²SCAN relaxation in our DFT code (112 atoms): 361 s on 16 vCPUs (AMD EPYC).", "r²SCAN single point in our DFT code (112 atoms): 579 s on 16 vCPUs (Intel Xeon)."]}